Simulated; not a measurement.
{"material": "amorphous Co₆₅B₂₅Ta₁₀", "nominal_atomic_percent": {"B": 25.0, "Co": 65.0, "Ta": 10.0}, "how_its_cells_were_made": "The learned potential PET-OMat-S 1.0 cooled 4 melts of about 100 atoms (starting temperature 3500 to 4000 K) at 98 to 110 K/ps, with its pressure corrected to DFT's, to 45% of their starting temperature, and then to 300 K in a few ps. VASP, in r²SCAN at one k-point, with collinear spin from a ferromagnetic start, then relaxed each glass's atoms and volume at 0 K. So fast a quench leaves more disorder than a real glass has, and the composition may really crystallise or unmix.", "cell": "Number 4 of 4. One cell's values scatter about the glass's.", "atoms_in_the_cell": {"B": 25, "Co": 65, "Ta": 10}, "structure": {"method": "A learned potential's quench, relaxed in r²SCAN by VASP.", "cubic_cell_side_angstrom": 10.042, "positions_angstrom": {"B": [[10.02, 2.73, 6.76], [1.51, 8.59, 2.51], [5.87, 2.9, 6.56], [3.14, 3.46, 3.57], [5.17, 3.69, 0.5], [9.71, 5.61, 8.68], [6.6, 7.36, 6.91], [9.42, 0.83, 2.93], [1.37, 8.33, 8.7], [0.91, 5.83, 1.6], [8.98, 9.47, 8.04], [3.92, 5.41, 8.26], [4.92, 9.56, 8.43], [4.24, 9.98, 5.31], [3.16, 8.58, 1.68], [1.38, 5.28, 5.55], [2.57, 5.99, 0.73], [9.44, 8.48, 5.1], [9.42, 1.12, 7.54], [7.95, 8.94, 0.66], [7.52, 2.6, 1.81], [1.98, 3.33, 8.74], [0.34, 3.99, 1.4], [8.67, 5.4, 4.06], [9.22, 5.55, 7.02]], "Co": [[6.13, 3.87, 2.43], [3.23, 9.09, 9.71], [8.21, 9.79, 4.02], [3.41, 4.29, 9.8], [9.53, 3.99, 5.27], [3.23, 9.14, 3.67], [6.21, 1.31, 5.29], [3.68, 1.45, 3.87], [9.99, 1.4, 5.28], [7.49, 0.55, 1.89], [7.13, 7.78, 4.86], [2.14, 0.39, 1.7], [6.95, 3.79, 4.82], [7.27, 6.02, 2.78], [5.55, 5.34, 9.36], [8.41, 0.5, 9.64], [2.65, 6.74, 8.93], [1.98, 3.27, 5.32], [3.36, 3.64, 7.26], [9.31, 2.08, 1.28], [4.25, 1.4, 6.79], [2.91, 6.13, 6.68], [7.11, 8.63, 8.48], [4.93, 7.55, 2.81], [7.75, 6.14, 8.42], [4.45, 7.59, 5.28], [7.37, 4.03, 7.64], [5.87, 1.73, 3.05], [5.32, 3.21, 8.5], [0.68, 9.69, 3.91], [8.68, 7.74, 6.9], [4.28, 7.23, 0.54], [0.5, 9.45, 6.73], [7.13, 8.42, 2.47], [5.66, 9.52, 3.94], [4.63, 3.31, 4.93], [9.28, 7.99, 9.47], [5.91, 9.48, 0.2], [9.09, 5.65, 0.6], [1.13, 4.9, 9.78], [9.73, 6.47, 5.26], [4.89, 7.42, 8.13], [7.59, 5.76, 5.86], [2.37, 4.41, 2.0], [8.05, 9.89, 6.26], [7.37, 4.04, 0.24], [1.65, 2.58, 0.49], [4.54, 5.32, 1.77], [5.68, 9.22, 6.53], [9.76, 9.56, 1.54], [5.49, 5.64, 4.08], [3.88, 2.59, 1.74], [8.21, 2.18, 3.74], [0.79, 6.94, 7.43], [3.23, 5.33, 4.35], [1.59, 1.77, 7.42], [0.79, 5.15, 3.56], [8.74, 4.14, 2.57], [4.54, 0.18, 1.83], [2.21, 0.62, 5.39], [6.09, 1.93, 0.53], [1.28, 7.75, 0.66], [2.58, 6.83, 2.57], [0.94, 4.39, 7.35], [8.09, 2.31, 6.36]], "Ta": [[6.81, 6.92, 0.53], [9.47, 3.06, 9.02], [3.0, 9.01, 7.16], [5.32, 5.3, 6.53], [3.73, 1.47, 9.39], [6.64, 1.16, 8.07], [0.86, 0.36, 9.43], [1.72, 7.59, 4.88], [1.07, 2.38, 3.09], [9.53, 7.32, 2.76]]}}, "density": {"method": "The volume that VASP's r²SCAN gave after the learned potential's quench.", "known_error": "Against 31 measured amorphous metals it was 3% high on average, and its root-mean-square error in a change was 9%.", "g_per_cm3": 9.69}}